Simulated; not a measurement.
{"formula": "Ca2PtGaO6", "space_group": "P2_1/c", "property": "orbital make-up of the electronic states", "method": {"name": "r²SCAN, with Löwdin's projections of the states", "program": "our DFT code", "known_error": "In our tests on 61 crystals, our DFT code and VASP agreed within 0.05 eV on a centre and 1 point on a share nine times in ten, but another choice of orbitals often changes a share by 10 to 60% of itself, and typically moves a centre by 0.1 eV, or by 0.3 for an early metal's d and 0.7 for a metal's p."}, "notes": ["Our DFT code projects the states on free atoms' orbitals, made orthogonal by Löwdin's method, and our own script averages over energy, so counts and shares are approximate.", "A shell's centre is the mean energy of the middle 80% of its filled states, over all its element's atoms, and its marks are the means around their 10% and 90% points. Its count includes its share of the bonds, so a formally empty shell has one too.", "What a shell has below the lowest energy that is counted, as in the 2s bands of N, O and F, is left out, so its count can be short.", "Energies are from the Fermi level, and states are counted down to −12 eV, or −17 for Ga 4s. A shell may have gaps between its marks, so its centre is a mean and needn't be a level. Weight in a distant band can pull a mark far out, and the centre too.", "Densities of states are of both spins, and are converged to about 5%, except beside narrow peaks and in dips. Those at the Fermi level are averaged over about 0.1 eV, so beside a steep edge they take in its tail.", "The rest of the states lies in shells that aren't named, such as most elements' outer s, or in no orbital, as between the atoms. Most metals' empty p shells aren't projected on, so their neighbours' counts and shares take in part of that weight.", "The empty d shell of Ca is projected on for the shares, and not for the counts.", "The d shell of Ca is wide enough to take in part of the neighbours' states, so its weight at the Fermi level can be too high.", "These states are calculated without spin–orbit coupling, which would split Pt 5d."], "structure": {"cell": {"a": 5.36, "b": 5.5, "c": 9.304, "beta": 125.08}, "sites": [["Ca", "4e", 0.2364, 0.056, 0.75], ["Pt", "2a", 0, 0, 0], ["Ga", "2d", 0.5, 0, 0.5], ["O", "4e", 0.1525, 0.2015, 0.4531], ["O", "4e", 0.2526, 0.7041, 0.4517], ["O", "4e", 0.3439, 0.025, 0.2515]], "relaxed_in": "r²SCAN", "starting_structure": "a calculated one from the Alexandria database"}, "values": {"filled_shells": {"Pt 5d": {"electrons_per_atom": 7.4, "centre_eV": -4.31, "lower_mark_eV": -6.5, "upper_mark_eV": -0.3}, "Ga 4s": {"electrons_per_atom": 0.5, "centre_eV": -6.81, "lower_mark_eV": -7.9, "upper_mark_eV": -2.7}, "Ga 4p": {"electrons_per_atom": 0.7, "centre_eV": -4.61, "lower_mark_eV": -6.5, "upper_mark_eV": -1.8}, "O 2p": {"electrons_per_atom": 5.0, "centre_eV": -2.76, "lower_mark_eV": -6.0, "upper_mark_eV": -0.8}}, "states_at_the_fermi_level_per_eV_per_atom": 0.42, "mean_states_per_eV_per_atom_in_ranges_from_the_fermi_level": {"−1.5 to 0 eV": 0.69, "−0.3 to 0 eV": 0.73, "0 to 0.3 eV": 0.32, "0 to 1.5 eV": 0.066}, "shares_at_the_fermi_level_percent": {"O 2p": 64, "Pt 5d": 32, "Ca 3d": 2, "the rest": 2}, "states_at_the_fermi_level_per_eV_per_atom_of_its_element": {"Ca 3d": 0.044, "Pt 5d": 1.34, "Ga 4s": 0.006, "Ga 4p": 0.012, "O 2p": 0.45}}, "ground_state": {"method": "r²SCAN", "program": "our DFT code", "energy_above_hull_meV_per_atom": 49, "magnetic_order": "none"}, "notes_on_the_results": {"notes": ["Within 1.5 eV of the Fermi level the density of states, per eV and atom and averaged over about 0.1 eV, is highest (1.48) at −1.30 eV. It stays above half of that from −2.48 to −1.12 eV, which reaches beyond those 1.5 eV. Within 1.5 eV of the Fermi level it is lowest (0.000) at +1.30 eV."]}, "run_times": {"this_property": ["Our DFT code, r²SCAN single point with density of states, 2 runs (20 atoms, 245 k-points, 1,296-point k-mesh for the density of states): 58 to 59 s each on 16 vCPUs (AMD EPYC).", "Of these, the runs added for the analysis of the shells (methods run: r²SCAN) used 15 vCPU-minutes.", "Of these, the runs added for the analysis of the Fermi level (methods run: r²SCAN) used 16 vCPU-minutes.", "A calculation may also rest on runs that weren't added for it."]}}